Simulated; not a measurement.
{"formula": "Ti5Si", "space_group": "P-62m", "property": "Bader charges", "method": {"name": "r²SCAN, with Bader's analysis of the density", "program": "our DFT code", "known_error": "In our tests on over 100 crystals, our DFT code's and VASP's mean charges of an element differed by 0.01 e in the median, and by about 0.3 e at most, in perchlorates, where our DFT code's match a calculation with all the electrons."}, "notes": ["A Bader charge is not an oxidation state: in a salt it's usually smaller, and in an alloy it also counts how the atoms share the space.", "Our own script averages the atoms' charges, and gives any maximum of the density on a bond between two like atoms of a non-metal or metalloid to those atoms.", "Electrons between the atoms, as in an electride, count as an atom's unless the density has a maximum there."], "values": {"mean_charges_e": {"Ti": 0.39, "Si": -1.96}, "mean_basin_volumes_Å3": {"Ti": 14.7, "Si": 23.2}}, "structure": {"cell": {"a": 4.983, "c": 4.507}, "sites": [["Ti", "2c", "1/3", "2/3", 0], ["Ti", "3g", 0.309, 0, 0.5], ["Si", "1a", 0, 0, 0]], "relaxed_in": "r²SCAN", "starting_structure": "a calculated one from the Alexandria database"}, "ground_state": {"method": "r²SCAN", "program": "our DFT code", "energy_above_hull_meV_per_atom": 103, "magnetic_order": "none"}, "notes_on_the_results": {"notes": ["The remaining notes are on the crystal's structure and ground state.", "Another structure of this formula, one from the Materials Project in space group R32, lies 50 meV per atom below the crystal."]}, "run_times": {"this_property": ["Our DFT code, r²SCAN single point with Bader charges (6 atoms, 1,100 k-points): 18 s on 4 vCPUs (AMD EPYC)."]}}